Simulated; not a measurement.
{"formula": "La3FeO6", "space_group": "Cmc2_1", "property": "spontaneous polarisation and its reversal", "method": {"name": "r²SCAN+U (U = 2.5 eV on Fe), by the Berry phase along a path from a relaxed non-polar structure, at 0 K", "program": "The DFT code, with our own scripts for that structure, the path, the branch and the barrier", "known_error": "In our tests on 22 ferroelectric phases, the polarisation at 0 K was typically 28% from the one measured at finite temperature and usually too high, by half or more in all five with barriers under 5 meV per atom. At worst it was 6.6 times the measured one in SrBi₂Ta₂O₉ and 3.5 times in Sn₂P₂S₆, or 1.9 and 2.3 times other published values, which we took up only after seeing those misses. No measurement tests the barrier or the field."}, "notes": ["The polarisation by this route is the change from the reference, a non-polar structure halfway to the reversed crystal, on the one branch that the Berry phase follows over 10 points of a path from there to the crystal, which are interpolated and not relaxed. It is the charge that this route carries, and one that moves other atoms, or turns whole molecules, can give another size or the opposite sign.", "The reference was relaxed with its symmetry held, and is given with its own axes, origin and order of sites.", "The reference is the top of the path. Another route could be easier.", "The ideal field comes from the path's steepest slope of the energy against the polarisation, with the whole crystal turning over at once. Real crystals switch at far lower fields, by moving the walls between domains, if they don't break down first.", "The remaining notes are on the crystal's structure and ground state.", "In our tests on oxides, the gap in r²SCAN with a U missed measured ones by 0.5 eV on average, and was about as often too wide as too narrow.", "r²SCAN+U can choose the wrong magnetic order, or give one to a crystal that really has none."], "caution": "Some of these results are doubtful; see the notes after them.", "structure": {"cell": {"a": 9.404, "b": 11.831, "c": 5.713}, "sites": [["La", "4a", 0, 0.1053, 0], ["La", "8b", 0.1937, 0.393, 0.0374], ["Fe", "4a", 0, 0.3083, 0.5729], ["O", "4a", 0, 0.2855, 0.2449], ["O", "4a", 0, 0.455, 0.7058], ["O", "8b", 0.1521, 0.2397, 0.7397], ["O", "8b", 0.1594, 0.0116, 0.2713]], "relaxed_in": "r²SCAN+U (U = 2.5 eV on Fe)", "starting_structure": "a calculated one from the Materials Project"}, "values": {"spontaneous_polarisation_μC_per_cm2": null, "switching_barrier_upper_bound_meV_per_atom": 206, "polar_well_depth_upper_bound_meV_per_atom": 206, "ideal_switching_field_upper_bound_MV_per_cm": 149, "polarisation_by_this_route_μC_per_cm2": 31.0, "its_components_along_the_axes_μC_per_cm2": {"c": 31.0}, "quanta_between_branches_μC_per_cm2": {"c": 28.8}, "shifts_along_the_polarisation_Å": {"La1": 0.03, "La2": 0.24, "Fe": 0.44, "O1": -0.25, "O2": -0.23, "O3": 0.09, "O4": 0.15}, "reference_band_gap_eV": 0.98, "reference_energy_above_the_crystal_meV_per_atom": 206, "reference_structure": {"space_group": "C2/c", "cell": {"a": 9.485, "b": 11.506, "c": 5.797, "beta": 91.13}, "sites": [["La", "4e", 0, 0.61, 0.25], ["La", "8f", 0.2145, 0.1154, 0.7288], ["Fe", "4e", 0, 0.1409, 0.25], ["O", "4a", 0, 0, 0], ["O", "4c", 0.25, 0.25, 0], ["O", "8f", 0.0909, 0.2403, 0.4561], ["O", "8f", 0.1492, 0.4994, 0.5104]]}}, "ground_state": {"method": "r²SCAN+U", "program": "dft", "energy_above_hull_meV_per_atom": 10, "magnetic_order": "ferromagnetic"}, "notes_on_the_results": {"notes": ["The polarisation is given as this route's and not as the crystal's, since the route carries so little charge for its barrier that a field is unlikely to drive it.", "The shifts of the crystal's sites run from the reference to the crystal, and are measured from the mean of the O atoms. The largest shift in any direction is 0.84 Å, of Fe.", "The path has a gap at every point that was calculated.", "Another reference, in space group P2_1/m, lies 214 meV per atom above the crystal. Its unrelaxed path's barrier is 214 meV per atom. It gives the same polarisation.", "Of three possible references that were found, DFT was given only the two that a learned potential, PET-OMat, chose after relaxing each itself. No value here is the potential's."]}, "run_times": {"this_property": ["The learned potential PET-OMat, screening of polarisation-switching paths (20 atoms, 3 paths): 16 s on 4 vCPUs (Intel Xeon).", "r²SCAN+U relaxation, 4 runs (20 atoms, spin-polarised): from 46 s (54 k-points, 2 steps) to 4.4 min (32 k-points, 14 steps) on 16 vCPUs (AMD EPYC), summing to 8.6 min.", "r²SCAN+U single point, 2 runs (20 atoms, spin-polarised): 32 s (128 k-points) and 34 s (120 k-points) on 16 vCPUs (AMD EPYC).", "r²SCAN+U single point with band energies, 4 runs (20 atoms, spin-polarised): from 27 s (128 k-points, bands at 31 k-points) to 1.7 min (128 k-points, bands at 137 k-points) on 16 vCPUs (AMD EPYC), summing to 4.7 min.", "r²SCAN+U single point with Berry-phase polarisation, 23 runs (20 atoms, 80 k-points, spin-polarised): 53 s to 2.4 min each on 16 vCPUs, summing to 40 min.", "Together these used 15 vCPU-hours."]}}